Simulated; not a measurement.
{"material": "amorphous Mg₀.₆Al₀.₄O₁.₀₃N₀.₁₁ on GaN", "family": "amorphous insulators on GaN and silicon carbide", "design": {"channel": "GaN", "host": "Mg", "guest": "Al", "share": 0.4, "nitrogen": 0.1}, "what": "one periodic stack of amorphous Mg₀.₆Al₀.₄O₁.₀₃N₀.₁₁ and GaN(0001), with two interfaces", "formula": "Al26Ga120Mg39H18N128O75", "method": "Quenched from the melt with the learned potential PET-MAD, and partly relaxed in r²SCAN with the channel's inner planes held. The barriers use this stack's line-up, HSE06 edges for the channel, and dielectric-dependent PBE0 edges for the vibrating glass. The channel is two mirrored halves, whose backs are capped with hydrogen and face each other across a gap.", "check_against_measurements": {"summary": "Barriers for holes were compared with 18 photoemission values from three groups, mostly of simple oxides on GaN. A change of insulator within one group's values was 0.63 eV off, against 1.03 eV for predicting no change, but among the metal oxides alone it was hardly better than predicting no change. Barriers for electrons failed the same check (1.6 eV off, no better than no change), and oxynitrides, the interface's own dipole and the other properties are unchecked.", "properties": {"barrier for holes": {"bar": "missed, with an error in a change of 0.63 eV, where 0.5 was allowed and predicting no change gives 1.03", "least_change_taken_as_resolved": "0.65 eV"}}, "failed": {"barrier for electrons": "an error in a change of 1.63 eV, against a bar of 0.50 and 1.60 for predicting no change"}}, "known_limit": "Against 12 measured cases on GaN and SiC, ten of this method's conduction edges were within about 0.8 eV, as often high as low. MgO's was about 3 eV too low, and that of an oxide of Al and Ti 1.5 eV too high. So a change in the barrier for electrons between insulators was no better than predicting none.", "caveats": ["By our own rule, a cell is partly crystallised if its cations' strongest Bragg peak is over half a perfect crystal's. Glassy ones have 0.15 to 0.4 of it, and some lie between.", "The hybrid's gaps of these glasses can miss those of real films by about 2 eV either way. Silica's is 9.9 eV against a measured 8.9 (Afanas'ev and Stesmans, 2000), and MgO's barriers on GaN are 2.3 eV for holes and 0.1 for electrons, against a measured 1.2 and 2.8 (Supardan and colleagues, 2019)."], "why_null": "On GaN, this method put the conduction edge about 3 eV too low for MgO, and 1.5 eV too high for an oxide of Al and Ti, so it gives no barrier for electrons for insulators like those.", "against_photoemission": "This very pair wasn't compared. In the check's MgO on GaN, the insulator's conduction edge over the channel's valence edge is 2.91 eV below one group's measured value, and the barrier for holes is 1.12 eV above one group's measured value. Nitrogen moves the valence edge, and this design may miss by another amount.", "quench_ps": 13.8, "partly_crystallised": false, "strongest_bragg_peak_of_the_cations": 0.344, "barriers_ev": {"electrons": null, "holes": 1.165}, "r2scan_gap_at_one_k_point_ev": 1.025, "largest_force_left_ev_angstrom": 0.061, "structure_from_learned_potential": {"lattice_angstrom": [[9.567, 5.524, 0.0], [-9.567, 5.524, 0.0], [0.0, 0.0, 45.956]], "sites_fractional": [["Ga", 0.011, 0.5036, 0.6128], ["Ga", 0.177, 0.839, 0.6117], ["Ga", 0.0077, 0.0051, 0.6115], ["Ga", 0.1704, 0.3376, 0.6107], ["Ga", 0.3409, 0.6718, 0.6153], ["Ga", 0.3451, 0.1751, 0.6107], ["Ga", 0.5091, 0.5085, 0.6102], ["Ga", 0.6731, 0.8346, 0.6122], ["Ga", 0.5078, 0.0051, 0.6101], ["Ga", 0.6773, 0.3374, 0.6082], ["Ga", 0.8434, 0.6694, 0.609], ["Ga", 0.8378, 0.1708, 0.6088], ["N", 0.1755, 0.672, 0.5973], ["N", 0.3418, 0.0072, 0.597], ["N", 0.1753, 0.1715, 0.5975], ["N", 0.3394, 0.5038, 0.5978], ["N", 0.5083, 0.8372, 0.5978], ["N", 0.5097, 0.3409, 0.5965], ["N", 0.6757, 0.6726, 0.5965], ["N", 0.8382, 0.0019, 0.5977], ["N", 0.6722, 0.1697, 0.5953], ["N", 0.8432, 0.5033, 0.5961], ["N", 0.0091, 0.8393, 0.597], ["N", 0.0051, 0.3349, 0.5958], ["Ga", 0.1681, 0.6672, 0.5551], ["Ga", 0.334, 0.0004, 0.5543], ["Ga", 0.1677, 0.1675, 0.5545], ["Ga", 0.3338, 0.5012, 0.5549], ["Ga", 0.5004, 0.8327, 0.555], ["Ga", 0.5008, 0.3343, 0.5539], ["Ga", 0.6677, 0.6678, 0.554], ["Ga", 0.8335, 0.9995, 0.5545], ["Ga", 0.667, 0.1664, 0.5532], ["Ga", 0.8356, 0.5006, 0.5538], ["Ga", 0.0019, 0.8345, 0.5543], ["Ga", 0.0009, 0.3343, 0.5539], ["N", 0.0, 0.5, 0.5401], ["N", 0.1667, 0.8333, 0.5401], ["N", 0.0, 0.0, 0.5401], ["N", 0.1667, 0.3333, 0.5401], ["N", 0.3333, 0.6667, 0.5401], ["N", 0.3333, 0.1667, 0.5401], ["N", 0.5, 0.5, 0.5401], ["N", 0.6667, 0.8333, 0.5401], ["N", 0.5, 0.0, 0.5401], ["N", 0.6667, 0.3333, 0.5401], ["N", 0.8333, 0.6667, 0.5401], ["N", 0.8333, 0.1667, 0.5401], ["Ga", 0.0, 0.5, 0.4975], ["Ga", 0.1667, 0.8333, 0.4975], ["Ga", 0.0, 0.0, 0.4975], ["Ga", 0.1667, 0.3333, 0.4975], ["Ga", 0.3333, 0.6667, 0.4975], ["Ga", 0.3333, 0.1667, 0.4975], ["Ga", 0.5, 0.5, 0.4975], ["Ga", 0.6667, 0.8333, 0.4975], ["Ga", 0.5, 0.0, 0.4975], ["Ga", 0.6667, 0.3333, 0.4975], ["Ga", 0.8333, 0.6667, 0.4975], ["Ga", 0.8333, 0.1667, 0.4975], ["N", 0.1667, 0.6667, 0.4836], ["N", 0.3333, 1.0, 0.4836], ["N", 0.1667, 0.1667, 0.4836], ["N", 0.3333, 0.5, 0.4836], ["N", 0.5, 0.8333, 0.4836], ["N", 0.5, 0.3333, 0.4836], ["N", 0.6667, 0.6667, 0.4836], ["N", 0.8333, 1.0, 0.4836], ["N", 0.6667, 0.1667, 0.4836], ["N", 0.8333, 0.5, 0.4836], ["N", 0.0, 0.8333, 0.4836], ["N", 1.0, 0.3333, 0.4836], ["Ga", 0.1667, 0.6667, 0.441], ["Ga", 0.3333, 1.0, 0.441], ["Ga", 0.1667, 0.1667, 0.441], ["Ga", 0.3333, 0.5, 0.441], ["Ga", 0.5, 0.8333, 0.441], ["Ga", 0.5, 0.3333, 0.441], ["Ga", 0.6667, 0.6667, 0.441], ["Ga", 0.8333, 1.0, 0.441], ["Ga", 0.6667, 0.1667, 0.441], ["Ga", 0.8333, 0.5, 0.441], ["Ga", 0.0, 0.8333, 0.441], ["Ga", 1.0, 0.3333, 0.441], ["N", 0.0, 0.5, 0.4271], ["N", 0.1667, 0.8333, 0.4271], ["N", 0.0, 0.0, 0.4271], ["N", 0.1667, 0.3333, 0.4271], ["N", 0.3333, 0.6667, 0.4271], ["N", 0.3333, 0.1667, 0.4271], ["N", 0.5, 0.5, 0.4271], ["N", 0.6667, 0.8333, 0.4271], ["N", 0.5, 0.0, 0.4271], ["N", 0.6667, 0.3333, 0.4271], ["N", 0.8333, 0.6667, 0.4271], ["N", 0.8333, 0.1667, 0.4271], ["Ga", 0.0, 0.5, 0.3845], ["Ga", 0.1667, 0.8333, 0.3845], ["Ga", 0.0, 0.0, 0.3845], ["Ga", 0.1667, 0.3333, 0.3845], ["Ga", 0.3333, 0.6667, 0.3845], ["Ga", 0.3333, 0.1667, 0.3845], ["Ga", 0.5, 0.5, 0.3845], ["Ga", 0.6667, 0.8333, 0.3845], ["Ga", 0.5, 0.0, 0.3845], ["Ga", 0.6667, 0.3333, 0.3845], ["Ga", 0.8333, 0.6667, 0.3845], ["Ga", 0.8333, 0.1667, 0.3845], ["N", 0.1667, 0.6667, 0.3705], ["N", 0.3333, 1.0, 0.3705], ["N", 0.1667, 0.1667, 0.3705], ["N", 0.3333, 0.5, 0.3705], ["N", 0.5, 0.8333, 0.3705], ["N", 0.5, 0.3333, 0.3705], ["N", 0.6667, 0.6667, 0.3705], ["N", 0.8333, 1.0, 0.3705], ["N", 0.6667, 0.1667, 0.3705], ["N", 0.8333, 0.5, 0.3705], ["N", 0.0, 0.8333, 0.3705], ["N", 1.0, 0.3333, 0.3705], ["H", 0.3333, 1.0, 0.3484], ["H", 0.1667, 0.1667, 0.3484], ["H", 0.3333, 0.5, 0.3484], ["H", 0.5, 0.8333, 0.3484], ["H", 0.6667, 0.6667, 0.3484], ["H", 0.6667, 0.1667, 0.3484], ["H", 0.8333, 0.5, 0.3484], ["H", 0.0, 0.8333, 0.3484], ["H", 1.0, 0.3333, 0.3484], ["Ga", 0.9926, 0.4857, 0.9999], ["Ga", 0.1521, 0.8195, 0.9996], ["Ga", 0.9944, 0.9918, 0.9981], ["Ga", 0.1635, 0.3238, 0.0005], ["Ga", 0.3261, 0.6605, 0.9997], ["Ga", 0.3256, 0.162, 0.0002], ["Ga", 0.4943, 0.4901, 0.0021], ["Ga", 0.6587, 0.824, 0.0022], ["Ga", 0.494, 0.9911, 0.9992], ["Ga", 0.6648, 0.3264, 0.0003], ["Ga", 0.8263, 0.6577, 0.0023], ["Ga", 0.8267, 0.157, 0.0019], ["N", 0.1591, 0.6578, 0.0138], ["N", 0.3251, 0.9903, 0.0113], ["N", 0.1601, 0.1576, 0.0146], ["N", 0.3282, 0.4946, 0.0139], ["N", 0.4926, 0.827, 0.0141], ["N", 0.4972, 0.3247, 0.0144], ["N", 0.6602, 0.659, 0.0147], ["N", 0.8271, 0.9912, 0.0142], ["N", 0.6595, 0.1573, 0.0139], ["N", 0.8282, 0.4915, 0.0149], ["N", 0.9929, 0.8262, 0.0145], ["N", 0.9955, 0.3217, 0.0143], ["Ga", 0.1658, 0.6657, 0.0563], ["Ga", 0.3322, 0.9987, 0.0557], ["Ga", 0.1657, 0.1654, 0.0566], ["Ga", 0.3324, 0.4996, 0.0566], ["Ga", 0.4988, 0.8327, 0.0567], ["Ga", 0.5, 0.3321, 0.0568], ["Ga", 0.6661, 0.6658, 0.0572], ["Ga", 0.8337, 0.9992, 0.0566], ["Ga", 0.6658, 0.1656, 0.0567], ["Ga", 0.833, 0.4988, 0.0569], ["Ga", 0.9997, 0.8333, 0.0566], ["Ga", 0.9999, 0.3323, 0.0567], ["N", 0.0, 0.5, 0.0704], ["N", 0.1667, 0.8333, 0.0704], ["N", 0.0, 0.0, 0.0704], ["N", 0.1667, 0.3333, 0.0704], ["N", 0.3333, 0.6667, 0.0704], ["N", 0.3333, 0.1667, 0.0704], ["N", 0.5, 0.5, 0.0704], ["N", 0.6667, 0.8333, 0.0704], ["N", 0.5, 0.0, 0.0704], ["N", 0.6667, 0.3333, 0.0704], ["N", 0.8333, 0.6667, 0.0704], ["N", 0.8333, 0.1667, 0.0704], ["Ga", 0.0, 0.5, 0.113], ["Ga", 0.1667, 0.8333, 0.113], ["Ga", 0.0, 0.0, 0.113], ["Ga", 0.1667, 0.3333, 0.113], ["Ga", 0.3333, 0.6667, 0.113], ["Ga", 0.3333, 0.1667, 0.113], ["Ga", 0.5, 0.5, 0.113], ["Ga", 0.6667, 0.8333, 0.113], ["Ga", 0.5, 0.0, 0.113], ["Ga", 0.6667, 0.3333, 0.113], ["Ga", 0.8333, 0.6667, 0.113], ["Ga", 0.8333, 0.1667, 0.113], ["N", 0.1667, 0.6667, 0.127], ["N", 0.3333, 1.0, 0.127], ["N", 0.1667, 0.1667, 0.127], ["N", 0.3333, 0.5, 0.127], ["N", 0.5, 0.8333, 0.127], ["N", 0.5, 0.3333, 0.127], ["N", 0.6667, 0.6667, 0.127], ["N", 0.8333, 1.0, 0.127], ["N", 0.6667, 0.1667, 0.127], ["N", 0.8333, 0.5, 0.127], ["N", 0.0, 0.8333, 0.127], ["N", 1.0, 0.3333, 0.127], ["Ga", 0.1667, 0.6667, 0.1695], ["Ga", 0.3333, 1.0, 0.1695], ["Ga", 0.1667, 0.1667, 0.1695], ["Ga", 0.3333, 0.5, 0.1695], ["Ga", 0.5, 0.8333, 0.1695], ["Ga", 0.5, 0.3333, 0.1695], ["Ga", 0.6667, 0.6667, 0.1695], ["Ga", 0.8333, 1.0, 0.1695], ["Ga", 0.6667, 0.1667, 0.1695], ["Ga", 0.8333, 0.5, 0.1695], ["Ga", 0.0, 0.8333, 0.1695], ["Ga", 1.0, 0.3333, 0.1695], ["N", 0.0, 0.5, 0.1835], ["N", 0.1667, 0.8333, 0.1835], ["N", 0.0, 0.0, 0.1835], ["N", 0.1667, 0.3333, 0.1835], ["N", 0.3333, 0.6667, 0.1835], ["N", 0.3333, 0.1667, 0.1835], ["N", 0.5, 0.5, 0.1835], ["N", 0.6667, 0.8333, 0.1835], ["N", 0.5, 0.0, 0.1835], ["N", 0.6667, 0.3333, 0.1835], ["N", 0.8333, 0.6667, 0.1835], ["N", 0.8333, 0.1667, 0.1835], ["Ga", 0.0, 0.5, 0.2261], ["Ga", 0.1667, 0.8333, 0.2261], ["Ga", 0.0, 0.0, 0.2261], ["Ga", 0.1667, 0.3333, 0.2261], ["Ga", 0.3333, 0.6667, 0.2261], ["Ga", 0.3333, 0.1667, 0.2261], ["Ga", 0.5, 0.5, 0.2261], ["Ga", 0.6667, 0.8333, 0.2261], ["Ga", 0.5, 0.0, 0.2261], ["Ga", 0.6667, 0.3333, 0.2261], ["Ga", 0.8333, 0.6667, 0.2261], ["Ga", 0.8333, 0.1667, 0.2261], ["N", 0.1667, 0.6667, 0.24], ["N", 0.3333, 1.0, 0.24], ["N", 0.1667, 0.1667, 0.24], ["N", 0.3333, 0.5, 0.24], ["N", 0.5, 0.8333, 0.24], ["N", 0.5, 0.3333, 0.24], ["N", 0.6667, 0.6667, 0.24], ["N", 0.8333, 1.0, 0.24], ["N", 0.6667, 0.1667, 0.24], ["N", 0.8333, 0.5, 0.24], ["N", 0.0, 0.8333, 0.24], ["N", 1.0, 0.3333, 0.24], ["H", 0.3333, 1.0, 0.2622], ["H", 0.1667, 0.1667, 0.2622], ["H", 0.3333, 0.5, 0.2622], ["H", 0.5, 0.8333, 0.2622], ["H", 0.6667, 0.6667, 0.2622], ["H", 0.6667, 0.1667, 0.2622], ["H", 0.8333, 0.5, 0.2622], ["H", 0.0, 0.8333, 0.2622], ["H", 1.0, 0.3333, 0.2622], ["O", 0.1731, 0.3641, 0.8009], ["Al", 0.3012, 0.1357, 0.8324], ["Al", 0.5448, 0.4365, 0.8278], ["O", 0.3323, 0.1842, 0.9603], ["Al", 0.3423, 0.3345, 0.9403], ["Al", 0.8239, 0.3065, 0.9403], ["Al", 0.2952, 0.6931, 0.7968], ["O", 0.1922, 0.5237, 0.7088], ["N", 0.3973, 0.0993, 0.862], ["O", 0.9783, 0.2026, 0.6967], ["N", 0.976, 0.4671, 0.9594], ["O", 0.1088, 0.7838, 0.9581], ["Mg", 0.4671, 0.2319, 0.7746], ["O", 0.6708, 0.9247, 0.8025], ["O", 0.8416, 0.3416, 0.6996], ["O", 0.6726, 0.3261, 0.6498], ["Al", 0.5361, 0.3555, 0.6649], ["Al", 0.057, 0.9268, 0.7868], ["Mg", 0.6728, 0.3488, 0.724], ["O", 0.682, 0.0564, 0.8604], ["O", 0.4976, 0.7542, 0.8684], ["Mg", 0.0128, 0.4958, 0.8909], ["Al", 0.8408, 0.183, 0.7246], ["Mg", 0.3038, 0.4976, 0.6739], ["O", 0.8379, 0.4538, 0.8046], ["O", 0.6753, 0.6173, 0.9084], ["Al", 0.987, 0.3235, 0.6668], ["Al", 0.0423, 0.2389, 0.7774], ["Al", 0.8104, 0.4625, 0.8422], ["Mg", 0.1678, 0.484, 0.9384], ["O", 0.6354, 0.3948, 0.8541], ["N", 0.011, 0.49, 0.653], ["O", 0.9032, 0.588, 0.7487], ["O", 0.0305, 0.6818, 0.6996], ["O", 0.3457, 0.0858, 0.7479], ["O", 0.3845, 0.8858, 0.7053], ["Al", 0.7129, 0.6764, 0.6694], ["O", 0.8161, 0.6395, 0.9615], ["O", 0.192, 0.6323, 0.9066], ["Mg", 0.0134, 0.5074, 0.7227], ["O", 0.741, 0.7567, 0.7656], ["O", 0.3948, 0.864, 0.813], ["Al", 0.2651, 0.3778, 0.8326], ["Mg", 0.3157, 0.5933, 0.8812], ["O", 0.1084, 0.9175, 0.8614], ["O", 0.5069, 0.6545, 0.7279], ["O", 0.9472, 0.9939, 0.7979], ["O", 0.8468, 0.6667, 0.6496], ["O", 0.9866, 0.319, 0.749], ["Mg", 0.173, 0.677, 0.67], ["Mg", 0.8526, 0.5043, 0.6706], ["O", 0.543, 0.5166, 0.6511], ["O", 0.6841, 0.0407, 0.6977], ["Mg", 0.149, 0.3291, 0.7218], ["Mg", 0.3509, 0.6944, 0.7275], ["Al", 0.8288, 0.2041, 0.8821], ["O", 0.544, 0.174, 0.6971], ["Mg", 0.9969, 0.1621, 0.9417], ["Mg", 0.5062, 0.0291, 0.8401], ["O", 0.0719, 0.8915, 0.7488], ["Mg", 0.9763, 0.9768, 0.8767], ["O", 0.4166, 0.6357, 0.7963], ["Mg", 0.5667, 0.2474, 0.8835], ["O", 0.1733, 0.3189, 0.9597], ["Mg", 0.0182, 0.6161, 0.7839], ["Al", 0.245, 0.0272, 0.8853], ["Al", 0.1912, 0.074, 0.7339], ["O", 0.0121, 0.0151, 0.6518], ["Mg", 0.2854, 0.8871, 0.745], ["O", 0.707, 0.2213, 0.9082], ["O", 0.6845, 0.8247, 0.6549], ["N", 0.331, 0.4585, 0.9129], ["O", 0.3246, 0.6641, 0.9592], ["Al", 0.7924, 0.9275, 0.7767], ["Mg", 0.4738, 0.1509, 0.9408], ["O", 0.4917, 0.481, 0.9615], ["O", 0.5808, 0.1323, 0.8014], ["O", 0.5077, 0.9899, 0.9564], ["Mg", 0.7553, 0.5734, 0.7759], ["O", 0.6407, 0.8171, 0.9609], ["O", 0.8776, 0.6323, 0.8579], ["Mg", 0.1423, 0.2737, 0.8838], ["O", 0.3174, 0.3532, 0.6991], ["O", 0.2175, 0.6962, 0.7622], ["O", 0.8272, 0.1761, 0.6504], ["O", 0.946, 0.8285, 0.9099], ["O", 0.8849, 0.3706, 0.8601], ["O", 0.1832, 0.0324, 0.697], ["O", 0.9673, 0.3055, 0.9136], ["Al", 0.8431, 0.6613, 0.8938], ["Mg", 0.5135, 0.8567, 0.6695], ["Al", 0.6623, 0.8957, 0.8758], ["O", 0.1431, 0.1016, 0.906], ["O", 0.1744, 0.4359, 0.8575], ["O", 0.5266, 0.0254, 0.6506], ["Mg", 0.8407, 0.7506, 0.8305], ["O", 0.9794, 0.7579, 0.8027], ["O", 0.7135, 0.9417, 0.9123], ["O", 0.2142, 0.2149, 0.8496], ["N", 0.5748, 0.4276, 0.7567], ["O", 0.6602, 0.6025, 0.8136], ["O", 0.2147, 0.0017, 0.8063], ["O", 0.6934, 0.1926, 0.7446], ["Al", 0.6587, 0.9785, 0.9451], ["Mg", 0.4961, 0.4725, 0.8892], ["Mg", 0.7693, 0.2618, 0.7848], ["Mg", 0.6507, 0.4723, 0.94], ["O", 0.135, 0.1817, 0.7521], ["Mg", 0.4713, 0.6304, 0.9418], ["O", 0.2655, 0.9641, 0.9199], ["O", 0.7839, 0.8626, 0.8553], ["Mg", 0.0364, 0.4068, 0.8257], ["O", 0.9423, 0.139, 0.8701], ["Mg", 0.4967, 0.4662, 0.7193], ["Mg", 0.8525, 0.0144, 0.6728], ["N", 0.8348, 0.784, 0.7007], ["O", 0.9064, 0.2202, 0.8037], ["Mg", 0.8031, 0.8111, 0.9396], ["Al", 0.9418, 0.7348, 0.7246], ["O", 0.1486, 0.3275, 0.6516], ["O", 0.8074, 0.1424, 0.9592], ["O", 0.648, 0.4694, 0.6935], ["O", 0.4907, 0.3168, 0.9151], ["Mg", 0.5352, 0.6017, 0.7692], ["Mg", 0.8393, 0.0578, 0.8303], ["Mg", 0.7073, 0.8154, 0.7262], ["O", 0.4151, 0.2865, 0.8113], ["Al", 0.5416, 0.9649, 0.7888], ["Al", 0.5485, 0.0422, 0.7223], ["Mg", 0.5445, 0.7007, 0.8294], ["O", 0.3732, 0.206, 0.652], ["Mg", 0.0254, 0.8574, 0.6715], ["Mg", 0.192, 0.1841, 0.6711], ["O", 0.1377, 0.6248, 0.818], ["O", 0.8093, 0.0192, 0.745], ["O", 0.4887, 0.9202, 0.7534], ["Mg", 0.3489, 0.0189, 0.6757], ["N", 0.3522, 0.6798, 0.6556], ["O", 0.44, 0.489, 0.8479], ["O", 0.6702, 0.3135, 0.9593], ["Al", 0.9582, 0.6161, 0.9481], ["Mg", 0.2717, 0.7924, 0.9343], ["N", 0.9824, 0.9828, 0.9579], ["Al", 0.0988, 0.9537, 0.9335], ["O", 0.8872, 0.5495, 0.913], ["Mg", 0.1491, 0.818, 0.8303], ["Al", 0.6718, 0.173, 0.67], ["O", 0.1885, 0.8561, 0.652]]}, "structure_after_r2scan": {"lattice_angstrom": [[9.567, 5.524, 0.0], [-9.567, 5.524, 0.0], [0.0, 0.0, 45.956]], "sites_fractional": [["Ga", 0.0053, 0.5043, 0.6125], ["Ga", 0.1723, 0.8401, 0.6116], ["Ga", 0.003, 0.0059, 0.6108], ["Ga", 0.1642, 0.3382, 0.6106], ["Ga", 0.336, 0.6741, 0.615], ["Ga", 0.3407, 0.1766, 0.6106], ["Ga", 0.5058, 0.5106, 0.6098], ["Ga", 0.669, 0.8377, 0.611], ["Ga", 0.504, 0.0068, 0.6104], ["Ga", 0.6732, 0.3381, 0.6082], ["Ga", 0.8389, 0.6708, 0.6084], ["Ga", 0.8337, 0.1717, 0.6088], ["N", 0.1708, 0.6732, 0.5971], ["N", 0.338, 0.0085, 0.5972], ["N", 0.1717, 0.1732, 0.5974], ["N", 0.3353, 0.5046, 0.5979], ["N", 0.5039, 0.8392, 0.5974], ["N", 0.5061, 0.3421, 0.5965], ["N", 0.6718, 0.6745, 0.596], ["N", 0.835, 0.0042, 0.597], ["N", 0.6684, 0.1707, 0.5953], ["N", 0.838, 0.5042, 0.5959], ["N", 0.0053, 0.8403, 0.5967], ["N", 0.0001, 0.3359, 0.5956], ["Ga", 0.1675, 0.6674, 0.5551], ["Ga", 0.3336, 0.0006, 0.5545], ["Ga", 0.1674, 0.1679, 0.5545], ["Ga", 0.3332, 0.5012, 0.555], ["Ga", 0.4997, 0.8332, 0.5549], ["Ga", 0.5005, 0.3345, 0.554], ["Ga", 0.6673, 0.6679, 0.5538], ["Ga", 0.8332, 0.0001, 0.5543], ["Ga", 0.6666, 0.1666, 0.5534], ["Ga", 0.835, 0.5006, 0.5538], ["Ga", 0.0016, 0.8346, 0.5543], ["Ga", 0.0002, 0.3343, 0.5539], ["N", 0.0, 0.5, 0.5401], ["N", 0.1667, 0.8333, 0.5401], ["N", 0.0, 0.0, 0.5401], ["N", 0.1667, 0.3333, 0.5401], ["N", 0.3333, 0.6667, 0.5401], ["N", 0.3333, 0.1667, 0.5401], ["N", 0.5, 0.5, 0.5401], ["N", 0.6667, 0.8333, 0.5401], ["N", 0.5, 0.0, 0.5401], ["N", 0.6667, 0.3333, 0.5401], ["N", 0.8333, 0.6667, 0.5401], ["N", 0.8333, 0.1667, 0.5401], ["Ga", 0.0, 0.5, 0.4975], ["Ga", 0.1667, 0.8333, 0.4975], ["Ga", 0.0, 0.0, 0.4975], ["Ga", 0.1667, 0.3333, 0.4975], ["Ga", 0.3333, 0.6667, 0.4975], ["Ga", 0.3333, 0.1667, 0.4975], ["Ga", 0.5, 0.5, 0.4975], ["Ga", 0.6667, 0.8333, 0.4975], ["Ga", 0.5, 0.0, 0.4975], ["Ga", 0.6667, 0.3333, 0.4975], ["Ga", 0.8333, 0.6667, 0.4975], ["Ga", 0.8333, 0.1667, 0.4975], ["N", 0.1667, 0.6667, 0.4836], ["N", 0.3333, 1.0, 0.4836], ["N", 0.1667, 0.1667, 0.4836], ["N", 0.3333, 0.5, 0.4836], ["N", 0.5, 0.8333, 0.4836], ["N", 0.5, 0.3333, 0.4836], ["N", 0.6667, 0.6667, 0.4836], ["N", 0.8333, 1.0, 0.4836], ["N", 0.6667, 0.1667, 0.4836], ["N", 0.8333, 0.5, 0.4836], ["N", 0.0, 0.8333, 0.4836], ["N", 1.0, 0.3333, 0.4836], ["Ga", 0.1667, 0.6667, 0.441], ["Ga", 0.3333, 1.0, 0.441], ["Ga", 0.1667, 0.1667, 0.441], ["Ga", 0.3333, 0.5, 0.441], ["Ga", 0.5, 0.8333, 0.441], ["Ga", 0.5, 0.3333, 0.441], ["Ga", 0.6667, 0.6667, 0.441], ["Ga", 0.8333, 1.0, 0.441], ["Ga", 0.6667, 0.1667, 0.441], ["Ga", 0.8333, 0.5, 0.441], ["Ga", 0.0, 0.8333, 0.441], ["Ga", 1.0, 0.3333, 0.441], ["N", 0.0, 0.5, 0.4271], ["N", 0.1667, 0.8333, 0.4271], ["N", 0.0, 0.0, 0.4271], ["N", 0.1667, 0.3333, 0.4271], ["N", 0.3333, 0.6667, 0.4271], ["N", 0.3333, 0.1667, 0.4271], ["N", 0.5, 0.5, 0.4271], ["N", 0.6667, 0.8333, 0.4271], ["N", 0.5, 0.0, 0.4271], ["N", 0.6667, 0.3333, 0.4271], ["N", 0.8333, 0.6667, 0.4271], ["N", 0.8333, 0.1667, 0.4271], ["Ga", 0.0, 0.5, 0.3845], ["Ga", 0.1667, 0.8333, 0.3845], ["Ga", 0.0, 0.0, 0.3845], ["Ga", 0.1667, 0.3333, 0.3845], ["Ga", 0.3333, 0.6667, 0.3845], ["Ga", 0.3333, 0.1667, 0.3845], ["Ga", 0.5, 0.5, 0.3845], ["Ga", 0.6667, 0.8333, 0.3845], ["Ga", 0.5, 0.0, 0.3845], ["Ga", 0.6667, 0.3333, 0.3845], ["Ga", 0.8333, 0.6667, 0.3845], ["Ga", 0.8333, 0.1667, 0.3845], ["N", 0.1667, 0.6667, 0.3705], ["N", 0.3333, 1.0, 0.3705], ["N", 0.1667, 0.1667, 0.3705], ["N", 0.3333, 0.5, 0.3705], ["N", 0.5, 0.8333, 0.3705], ["N", 0.5, 0.3333, 0.3705], ["N", 0.6667, 0.6667, 0.3705], ["N", 0.8333, 1.0, 0.3705], ["N", 0.6667, 0.1667, 0.3705], ["N", 0.8333, 0.5, 0.3705], ["N", 0.0, 0.8333, 0.3705], ["N", 1.0, 0.3333, 0.3705], ["H", 0.3333, 1.0, 0.3484], ["H", 0.1667, 0.1667, 0.3484], ["H", 0.3333, 0.5, 0.3484], ["H", 0.5, 0.8333, 0.3484], ["H", 0.6667, 0.6667, 0.3484], ["H", 0.6667, 0.1667, 0.3484], ["H", 0.8333, 0.5, 0.3484], ["H", 0.0, 0.8333, 0.3484], ["H", 1.0, 0.3333, 0.3484], ["Ga", 0.9954, 0.489, 0.9993], ["Ga", 0.155, 0.8224, 0.9992], ["Ga", 0.9965, 0.9943, 0.9976], ["Ga", 0.1662, 0.3268, 0.9999], ["Ga", 0.3285, 0.6634, 0.9993], ["Ga", 0.3281, 0.1654, 0.9997], ["Ga", 0.4969, 0.493, 0.0018], ["Ga", 0.6611, 0.8264, 0.002], ["Ga", 0.4967, 0.9938, 0.9987], ["Ga", 0.6674, 0.3293, 0.9999], ["Ga", 0.8292, 0.6606, 0.0018], ["Ga", 0.8296, 0.16, 0.0014], ["N", 0.1617, 0.6606, 0.0137], ["N", 0.3278, 0.9933, 0.0111], ["N", 0.1626, 0.1606, 0.0144], ["N", 0.3306, 0.4971, 0.0138], ["N", 0.495, 0.8297, 0.014], ["N", 0.4997, 0.3274, 0.0143], ["N", 0.6629, 0.6615, 0.0146], ["N", 0.8291, 0.994, 0.014], ["N", 0.6621, 0.16, 0.0137], ["N", 0.8308, 0.4943, 0.0148], ["N", 0.9956, 0.8287, 0.0143], ["N", 0.998, 0.3245, 0.014], ["Ga", 0.1659, 0.6659, 0.0561], ["Ga", 0.3325, 0.999, 0.0555], ["Ga", 0.1658, 0.1658, 0.0563], ["Ga", 0.3325, 0.4998, 0.0564], ["Ga", 0.4989, 0.833, 0.0565], ["Ga", 0.5003, 0.3324, 0.0566], ["Ga", 0.6665, 0.6661, 0.0571], ["Ga", 0.8339, 0.9996, 0.0564], ["Ga", 0.6659, 0.1659, 0.0564], ["Ga", 0.8332, 0.4992, 0.0567], ["Ga", 0.9999, 0.8336, 0.0564], ["Ga", 0.0003, 0.3326, 0.0565], ["N", 0.0, 0.5, 0.0704], ["N", 0.1667, 0.8333, 0.0704], ["N", 0.0, 0.0, 0.0704], ["N", 0.1667, 0.3333, 0.0704], ["N", 0.3333, 0.6667, 0.0704], ["N", 0.3333, 0.1667, 0.0704], ["N", 0.5, 0.5, 0.0704], ["N", 0.6667, 0.8333, 0.0704], ["N", 0.5, 0.0, 0.0704], ["N", 0.6667, 0.3333, 0.0704], ["N", 0.8333, 0.6667, 0.0704], ["N", 0.8333, 0.1667, 0.0704], ["Ga", 0.0, 0.5, 0.113], ["Ga", 0.1667, 0.8333, 0.113], ["Ga", 0.0, 0.0, 0.113], ["Ga", 0.1667, 0.3333, 0.113], ["Ga", 0.3333, 0.6667, 0.113], ["Ga", 0.3333, 0.1667, 0.113], ["Ga", 0.5, 0.5, 0.113], ["Ga", 0.6667, 0.8333, 0.113], ["Ga", 0.5, 0.0, 0.113], ["Ga", 0.6667, 0.3333, 0.113], ["Ga", 0.8333, 0.6667, 0.113], ["Ga", 0.8333, 0.1667, 0.113], ["N", 0.1667, 0.6667, 0.127], ["N", 0.3333, 1.0, 0.127], ["N", 0.1667, 0.1667, 0.127], ["N", 0.3333, 0.5, 0.127], ["N", 0.5, 0.8333, 0.127], ["N", 0.5, 0.3333, 0.127], ["N", 0.6667, 0.6667, 0.127], ["N", 0.8333, 1.0, 0.127], ["N", 0.6667, 0.1667, 0.127], ["N", 0.8333, 0.5, 0.127], ["N", 0.0, 0.8333, 0.127], ["N", 1.0, 0.3333, 0.127], ["Ga", 0.1667, 0.6667, 0.1695], ["Ga", 0.3333, 1.0, 0.1695], ["Ga", 0.1667, 0.1667, 0.1695], ["Ga", 0.3333, 0.5, 0.1695], ["Ga", 0.5, 0.8333, 0.1695], ["Ga", 0.5, 0.3333, 0.1695], ["Ga", 0.6667, 0.6667, 0.1695], ["Ga", 0.8333, 1.0, 0.1695], ["Ga", 0.6667, 0.1667, 0.1695], ["Ga", 0.8333, 0.5, 0.1695], ["Ga", 0.0, 0.8333, 0.1695], ["Ga", 1.0, 0.3333, 0.1695], ["N", 0.0, 0.5, 0.1835], ["N", 0.1667, 0.8333, 0.1835], ["N", 0.0, 0.0, 0.1835], ["N", 0.1667, 0.3333, 0.1835], ["N", 0.3333, 0.6667, 0.1835], ["N", 0.3333, 0.1667, 0.1835], ["N", 0.5, 0.5, 0.1835], ["N", 0.6667, 0.8333, 0.1835], ["N", 0.5, 0.0, 0.1835], ["N", 0.6667, 0.3333, 0.1835], ["N", 0.8333, 0.6667, 0.1835], ["N", 0.8333, 0.1667, 0.1835], ["Ga", 0.0, 0.5, 0.2261], ["Ga", 0.1667, 0.8333, 0.2261], ["Ga", 0.0, 0.0, 0.2261], ["Ga", 0.1667, 0.3333, 0.2261], ["Ga", 0.3333, 0.6667, 0.2261], ["Ga", 0.3333, 0.1667, 0.2261], ["Ga", 0.5, 0.5, 0.2261], ["Ga", 0.6667, 0.8333, 0.2261], ["Ga", 0.5, 0.0, 0.2261], ["Ga", 0.6667, 0.3333, 0.2261], ["Ga", 0.8333, 0.6667, 0.2261], ["Ga", 0.8333, 0.1667, 0.2261], ["N", 0.1667, 0.6667, 0.24], ["N", 0.3333, 1.0, 0.24], ["N", 0.1667, 0.1667, 0.24], ["N", 0.3333, 0.5, 0.24], ["N", 0.5, 0.8333, 0.24], ["N", 0.5, 0.3333, 0.24], ["N", 0.6667, 0.6667, 0.24], ["N", 0.8333, 1.0, 0.24], ["N", 0.6667, 0.1667, 0.24], ["N", 0.8333, 0.5, 0.24], ["N", 0.0, 0.8333, 0.24], ["N", 1.0, 0.3333, 0.24], ["H", 0.3333, 1.0, 0.2622], ["H", 0.1667, 0.1667, 0.2622], ["H", 0.3333, 0.5, 0.2622], ["H", 0.5, 0.8333, 0.2622], ["H", 0.6667, 0.6667, 0.2622], ["H", 0.6667, 0.1667, 0.2622], ["H", 0.8333, 0.5, 0.2622], ["H", 0.0, 0.8333, 0.2622], ["H", 1.0, 0.3333, 0.2622], ["O", 0.1743, 0.3675, 0.8009], ["Al", 0.3078, 0.1479, 0.8326], ["Al", 0.5497, 0.4532, 0.8281], ["O", 0.3373, 0.1902, 0.9599], ["Al", 0.3485, 0.3413, 0.9399], ["Al", 0.8296, 0.3123, 0.94], ["Al", 0.2808, 0.6907, 0.7964], ["O", 0.1739, 0.5284, 0.7073], ["N", 0.4038, 0.1097, 0.8617], ["O", 0.9725, 0.2004, 0.6969], ["N", 0.9807, 0.4722, 0.9588], ["O", 0.1149, 0.7881, 0.958], ["Mg", 0.3826, 0.2607, 0.7703], ["O", 0.6583, 0.9142, 0.8035], ["O", 0.8343, 0.3282, 0.6967], ["O", 0.6641, 0.3263, 0.6495], ["Al", 0.5301, 0.3595, 0.6641], ["Al", 0.0555, 0.9367, 0.787], ["Mg", 0.6258, 0.3329, 0.7268], ["O", 0.6902, 0.0641, 0.8617], ["O", 0.5026, 0.7712, 0.867], ["Mg", 0.0225, 0.5083, 0.8895], ["Al", 0.835, 0.1861, 0.725], ["Mg", 0.2826, 0.4999, 0.673], ["O", 0.8193, 0.4575, 0.8037], ["O", 0.6831, 0.6264, 0.9085], ["Al", 0.9699, 0.3237, 0.6678], ["Al", 0.04, 0.2519, 0.7771], ["Al", 0.8108, 0.4712, 0.8419], ["Mg", 0.1734, 0.49, 0.9375], ["O", 0.6362, 0.4072, 0.8544], ["N", 0.998, 0.4906, 0.6525], ["O", 0.887, 0.5932, 0.7489], ["O", 0.0075, 0.6798, 0.699], ["O", 0.331, 0.0971, 0.746], ["O", 0.3738, 0.8888, 0.7064], ["Al", 0.7084, 0.6908, 0.6672], ["O", 0.8218, 0.6443, 0.9611], ["O", 0.2014, 0.6414, 0.9059], ["Mg", 0.9962, 0.5096, 0.7232], ["O", 0.7268, 0.7585, 0.7631], ["O", 0.3732, 0.8628, 0.8134], ["Al", 0.2724, 0.385, 0.8322], ["Mg", 0.3265, 0.6019, 0.8805], ["O", 0.1189, 0.9302, 0.8602], ["O", 0.4944, 0.6702, 0.725], ["O", 0.9329, 0.9842, 0.7993], ["O", 0.8393, 0.6714, 0.6488], ["O", 0.9849, 0.3274, 0.7482], ["Mg", 0.1579, 0.6762, 0.6698], ["Mg", 0.84, 0.5072, 0.6711], ["O", 0.5447, 0.5237, 0.6505], ["O", 0.6743, 0.0324, 0.6987], ["Mg", 0.1412, 0.3368, 0.7212], ["Mg", 0.3317, 0.6994, 0.726], ["Al", 0.8365, 0.2149, 0.8817], ["O", 0.5343, 0.1684, 0.6976], ["Mg", 0.0037, 0.1681, 0.9409], ["Mg", 0.5084, 0.0261, 0.8432], ["O", 0.0546, 0.897, 0.7483], ["Mg", 0.9866, 0.9905, 0.8756], ["O", 0.4096, 0.6441, 0.7955], ["Mg", 0.5743, 0.2575, 0.8832], ["O", 0.1785, 0.3248, 0.9592], ["Mg", 0.0023, 0.6174, 0.7846], ["Al", 0.2519, 0.037, 0.8851], ["Al", 0.1712, 0.0704, 0.7322], ["O", 0.0034, 0.0161, 0.6507], ["Mg", 0.2851, 0.9016, 0.7476], ["O", 0.7151, 0.2318, 0.9079], ["O", 0.6778, 0.8306, 0.6528], ["N", 0.3374, 0.4657, 0.9125], ["O", 0.3287, 0.6689, 0.9589], ["Al", 0.7827, 0.9254, 0.7771], ["Mg", 0.4789, 0.1574, 0.9404], ["O", 0.4967, 0.4867, 0.9613], ["O", 0.5908, 0.125, 0.8067], ["O", 0.5126, 0.9946, 0.956], ["Mg", 0.7304, 0.5691, 0.7746], ["O", 0.6445, 0.821, 0.961], ["O", 0.8802, 0.6411, 0.8573], ["Mg", 0.1492, 0.2862, 0.884], ["O", 0.3052, 0.3619, 0.6979], ["O", 0.2069, 0.7029, 0.7619], ["O", 0.8175, 0.1733, 0.6501], ["O", 0.9538, 0.8391, 0.9091], ["O", 0.8879, 0.3796, 0.8592], ["O", 0.1686, 0.0338, 0.6956], ["O", 0.9754, 0.3146, 0.913], ["Al", 0.851, 0.6717, 0.8933], ["Mg", 0.5044, 0.8585, 0.67], ["Al", 0.6703, 0.9029, 0.8762], ["O", 0.1492, 0.1112, 0.9061], ["O", 0.181, 0.4455, 0.8571], ["O", 0.5211, 0.0282, 0.6507], ["Mg", 0.8487, 0.7634, 0.8298], ["O", 0.9934, 0.7729, 0.8033], ["O", 0.7186, 0.9437, 0.9129], ["O", 0.2202, 0.2245, 0.8506], ["N", 0.543, 0.4387, 0.7549], ["O", 0.6651, 0.6167, 0.8133], ["O", 0.2193, 0.0269, 0.8042], ["O", 0.6898, 0.2008, 0.7443], ["Al", 0.6639, 0.9826, 0.9453], ["Mg", 0.5039, 0.48, 0.8889], ["Mg", 0.7551, 0.2612, 0.7864], ["Mg", 0.6564, 0.4791, 0.9399], ["O", 0.139, 0.1932, 0.7529], ["Mg", 0.4752, 0.6355, 0.9416], ["O", 0.2702, 0.9713, 0.9195], ["O", 0.7926, 0.8729, 0.856], ["Mg", 0.039, 0.4076, 0.8265], ["O", 0.9504, 0.1519, 0.8692], ["Mg", 0.4881, 0.4849, 0.7159], ["Mg", 0.8459, 0.0154, 0.6725], ["N", 0.8215, 0.7911, 0.6993], ["O", 0.905, 0.2265, 0.8031], ["Mg", 0.8065, 0.8174, 0.9383], ["Al", 0.9233, 0.738, 0.7246], ["O", 0.1345, 0.3284, 0.651], ["O", 0.8123, 0.1476, 0.9588], ["O", 0.6332, 0.4583, 0.6942], ["O", 0.4971, 0.3242, 0.915], ["Mg", 0.5194, 0.6139, 0.7662], ["Mg", 0.8379, 0.0638, 0.8303], ["Mg", 0.6969, 0.8307, 0.7248], ["O", 0.4092, 0.308, 0.8119], ["Al", 0.5318, 0.9631, 0.7912], ["Al", 0.5438, 0.0429, 0.7231], ["Mg", 0.5472, 0.7151, 0.8276], ["O", 0.3663, 0.2113, 0.6519], ["Mg", 0.016, 0.8586, 0.6712], ["Mg", 0.1805, 0.1885, 0.6706], ["O", 0.1241, 0.616, 0.817], ["O", 0.8071, 0.0283, 0.7466], ["O", 0.4821, 0.9326, 0.7552], ["Mg", 0.3407, 0.0206, 0.6765], ["N", 0.3415, 0.6842, 0.6551], ["O", 0.4454, 0.5057, 0.8482], ["O", 0.6749, 0.3189, 0.959], ["Al", 0.9644, 0.6226, 0.9477], ["Mg", 0.2775, 0.7992, 0.9339], ["N", 0.9863, 0.9881, 0.9575], ["Al", 0.1037, 0.9623, 0.9329], ["O", 0.899, 0.5622, 0.9122], ["Mg", 0.1667, 0.8364, 0.8287], ["Al", 0.6671, 0.1765, 0.6709], ["O", 0.1799, 0.858, 0.6518]]}, "definitions": "The barrier for holes is the channel's valence edge less the insulator's, and that for electrons is the insulator's conduction edge less the channel's. By our own rule, the glass's valence edge passes over one filled level for every 20 anions, which in oxides usually puts it 0.2 to 0.7 eV under the highest, and with nitrogen can put it further. Its conduction edge passes over up to as many empty levels that are spread over fewer than ten atoms.", "run_times": ["r²SCAN and HSE06 on the channel's crystal (4 atoms): 11 s on 16 vCPUs (Intel Xeon).", "melt, quench and vibrations of the glass with PET-MAD, 6 runs (129 atoms): 2,549 to 3,671 s each on 4 vCPUs (AMD EPYC).", "r²SCAN relaxation of the glass in the DFT code, 6 runs (129 atoms): 149 to 691 s each on 16 vCPUs (Intel Xeon).", "levels of the glass in the DFT code, once with HSE06 and twice with dielectric-dependent PBE0, 6 runs (129 atoms): 318 to 436 s each on 16 vCPUs (Intel Xeon).", "melt and quench of the insulator on the channel with PET-MAD, 10 runs (316 atoms): 1,097 to 2,435 s each on 16 vCPUs (AMD EPYC, Intel Xeon).", "r²SCAN relaxation of the stack in the DFT code, 10 runs (406 atoms): 398 to 680 s each on 16 vCPUs (Intel Xeon)."]}